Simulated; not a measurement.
{"material": "amorphous Ti₄₂Te₅₈ oxide", "family": "optical oxide films and glasses", "design": {"base": "Te", "second": "Ti", "second_percent": 42, "third": null, "third_percent": 0, "fourth": null, "fourth_percent": 0}, "nominal_atomic_percent": {"O": 66.67, "Te": 19.33, "Ti": 14.0}, "method": "One cell of this glass, which learned potentials quenched from the melt and DFT then relaxed. One cell's values scatter about the glass's. Springs kept the hot anions from pairing. So fast a quench leaves more disorder than a real glass has, and the composition may really crystallise or unmix. VASP then calculated the cells in r²SCAN+rVV10 at one k-point, without spin. A learned potential proposes how the ions follow a strain or a field, and directions in which it slides are pinned. That can leave one cell's modulus a fifth too high. The moduli are Voigt's averages, an upper bound. Neighbours are counted within 1.32 times the cation's usual distance to its three nearest anions, and their means are over the cations. The mean bond length averages each kind of bond's median. The formation energy is from the elements' crystals and molecules, with no correction. The electrons' responses are plain r²SCAN's. The spectrum is of independent electrons on a finer mesh, with the empty bands raised by HSE06's shift. Tauc's line is fitted where α is 30,000 to 200,000 per cm, and no gap is given where it ends well below the cells' lowest transitions. The index is at 633 nm, from ε∞ in a finite field, with that spectrum's dispersion.", "check_against_measurements": {"summary": "Against measurements on dense films and bulk glasses of oxides and oxynitrides, this method's mean error, and its root-mean-square error in a change, were: density 1% low and 5% (45 cases); Young's modulus 18% low and 21% (29 cases); index 1% high and 3% (34 cases); dielectric constant κ 3% low and 37% (76 cases); Tauc gap 13% low and 23% (31 cases, and 1 with no value). Over amorphous materials of all sorts, they were 1% high and 2% for 50 bond lengths, and 1% high and 13% for 53 coordination numbers. No formation energy or thermal conductivity was compared.", "properties": {"density": {"bar": "met", "least_change_taken_as_resolved": "12%"}, "Young's modulus": {"bar": "missed, with an error in a change of 21% (23% among films), against a bar of 11% and 64% for predicting no change", "least_change_taken_as_resolved": "26%"}, "refractive index": {"bar": "missed, with an error in a change of 4.1% among films, against a bar of 3.5% and 19% for predicting no change", "least_change_taken_as_resolved": "7%"}, "dielectric constant κ": {"bar": "missed, with an error in a change of 37% (45% among films), against a bar of 15% and 90% for predicting no change", "least_change_taken_as_resolved": "57%"}, "Tauc gap": {"bar": "missed, with an error in a change of 23%, against a bar of 9% and 39% for predicting no change", "least_change_taken_as_resolved": "26%"}, "mean bond length": {"bar": "missed, with an error in a change of 2.7% among films, against a bar of 2% and 22% for predicting no change", "least_change_taken_as_resolved": "4%"}, "mean coordination number": {"bar": "missed, with an error in a change of 13% (15% among films), against a bar of 10% and 69% for predicting no change", "least_change_taken_as_resolved": "17%"}}}, "atoms_in_the_cell": {"O": 68, "Te": 20, "Ti": 14}, "density_g_per_cm3": 4.972, "youngs_modulus_gpa": 63.863, "mean_coordination": 4.647, "mean_bond_length_angstrom": 1.952, "formation_energy_ev_per_atom": -2.007, "bulk_modulus_gpa": 37.868, "shear_modulus_gpa": 26.196, "failures": [], "structure_from_the_learned_potential": {"cubic_cell_side_angstrom": 11.198, "positions_angstrom": {"O": [[1.121, 4.324, 7.931], [6.176, 4.935, 2.29], [4.185, 6.49, 3.867], [1.982, 5.375, 5.322], [2.064, 5.486, 2.087], [1.324, 8.366, 10.312], [10.563, 0.175, 10.055], [1.053, 0.396, 7.159], [4.248, 6.427, 6.524], [1.233, 2.985, 3.085], [3.971, 1.176, 10.674], [3.761, 0.461, 6.743], [6.615, 2.012, 1.503], [0.971, 7.823, 3.441], [10.842, 4.826, 1.396], [9.192, 7.588, 5.799], [1.39, 2.246, 9.591], [5.858, 7.907, 8.776], [3.07, 3.227, 5.859], [9.731, 8.811, 9.461], [10.723, 4.076, 10.096], [3.38, 1.4, 2.039], [7.556, 9.221, 7.136], [9.968, 10.35, 7.506], [1.881, 0.937, 4.51], [8.507, 3.834, 1.827], [5.583, 4.47, 5.644], [3.844, 4.031, 3.356], [3.01, 7.852, 1.055], [0.001, 8.099, 7.532], [10.079, 1.992, 8.176], [7.85, 9.307, 1.666], [8.229, 0.202, 0.606], [10.41, 0.166, 4.911], [7.679, 0.565, 3.523], [8.887, 6.742, 1.82], [0.132, 2.438, 5.818], [8.403, 1.057, 6.265], [11.09, 0.339, 2.641], [9.667, 2.75, 3.961], [2.105, 6.743, 8.182], [7.614, 7.924, 10.907], [10.71, 4.931, 5.696], [3.913, 9.682, 10.272], [10.258, 9.639, 0.618], [9.821, 8.942, 3.574], [5.523, 6.007, 10.699], [8.303, 5.428, 10.601], [2.645, 9.267, 7.243], [8.206, 4.966, 4.481], [1.791, 0.022, 11.143], [3.495, 9.988, 4.578], [6.135, 10.751, 5.502], [11.047, 1.9, 0.603], [5.696, 9.718, 2.942], [3.977, 3.981, 0.643], [6.235, 5.234, 8.297], [1.171, 9.701, 1.919], [8.361, 6.868, 8.287], [8.736, 2.615, 10.634], [4.647, 1.73, 4.509], [3.809, 2.442, 8.404], [7.511, 7.565, 3.778], [5.64, 11.037, 0.734], [0.982, 9.543, 5.326], [6.222, 3.396, 10.287], [7.397, 10.322, 9.649], [1.902, 5.453, 10.515]], "Te": [[8.152, 10.808, 5.115], [4.139, 5.507, 2.074], [7.08, 1.657, 10.806], [0.64, 5.715, 9.175], [5.181, 9.266, 4.685], [7.169, 7.492, 1.768], [3.641, 10.974, 0.843], [1.261, 3.89, 1.274], [9.238, 3.759, 5.533], [1.678, 7.798, 6.559], [3.167, 7.932, 10.25], [0.06, 9.852, 8.913], [2.747, 1.013, 9.17], [4.644, 4.401, 10.09], [9.386, 7.029, 3.934], [4.61, 2.139, 6.453], [1.078, 7.772, 1.561], [6.112, 6.044, 6.613], [6.184, 9.706, 8.373], [7.081, 3.407, 2.907]], "Ti": [[8.661, 9.605, 11.012], [3.123, 2.145, 3.596], [1.168, 3.989, 6.195], [6.945, 10.952, 1.993], [7.148, 6.529, 9.696], [0.015, 1.653, 3.947], [9.338, 4.297, 0.266], [0.197, 9.779, 3.666], [10.749, 2.176, 9.908], [9.154, 8.232, 7.465], [0.138, 0.02, 0.758], [2.254, 10.846, 5.921], [10.446, 0.88, 6.825], [3.768, 5.185, 5.057]]}}, "structure_relaxed_by_dft": {"cubic_cell_side_angstrom": 11.291, "positions_angstrom": {"O": [[1.089, 4.354, 7.975], [6.173, 4.957, 2.421], [4.177, 6.487, 3.95], [1.985, 5.42, 5.42], [2.078, 5.491, 2.096], [1.358, 8.424, 10.419], [10.669, 0.186, 10.096], [1.049, 0.386, 7.174], [4.295, 6.423, 6.628], [1.242, 2.984, 3.079], [3.971, 1.174, 10.756], [3.751, 0.467, 6.781], [6.783, 2.028, 1.534], [0.953, 7.899, 3.406], [10.934, 4.804, 1.399], [9.202, 7.671, 5.829], [1.41, 2.238, 9.655], [5.958, 7.972, 8.912], [3.076, 3.247, 5.936], [9.776, 8.932, 9.507], [10.826, 4.091, 10.176], [3.406, 1.412, 2.055], [7.637, 9.317, 7.273], [10.068, 10.47, 7.545], [1.883, 0.974, 4.551], [8.518, 3.993, 1.816], [5.593, 4.453, 5.733], [3.828, 4.054, 3.425], [2.995, 7.884, 1.077], [11.252, 8.173, 7.546], [10.216, 2.022, 8.227], [7.864, 9.407, 1.649], [8.292, 0.195, 0.619], [10.475, 0.185, 4.915], [7.796, 0.545, 3.563], [8.98, 6.897, 1.85], [0.109, 2.458, 5.834], [8.518, 1.085, 6.287], [11.254, 0.316, 2.647], [9.79, 2.766, 3.943], [2.064, 6.806, 8.225], [7.714, 7.966, 11.008], [10.796, 4.942, 5.686], [3.963, 9.722, 10.427], [10.316, 9.762, 0.593], [9.887, 9.037, 3.594], [5.648, 6.026, 10.815], [8.427, 5.478, 10.664], [2.594, 9.35, 7.259], [8.255, 4.883, 4.453], [1.798, 0.032, 11.245], [3.562, 10.128, 4.617], [6.233, 10.859, 5.561], [11.124, 1.889, 0.574], [5.774, 9.852, 3.0], [4.055, 4.037, 0.694], [6.305, 5.289, 8.383], [1.166, 9.743, 1.864], [8.452, 6.921, 8.363], [8.828, 2.637, 10.739], [4.626, 1.721, 4.563], [3.829, 2.42, 8.467], [7.566, 7.663, 3.784], [5.655, 11.209, 0.799], [0.999, 9.65, 5.272], [6.304, 3.434, 10.465], [7.436, 10.385, 9.777], [1.928, 5.475, 10.552]], "Te": [[8.262, 10.917, 5.154], [4.157, 5.515, 2.158], [7.168, 1.691, 10.939], [0.648, 5.731, 9.248], [5.248, 9.416, 4.734], [7.244, 7.583, 1.771], [3.668, 11.095, 0.839], [1.275, 3.912, 1.298], [9.354, 3.742, 5.529], [1.64, 7.856, 6.632], [3.182, 7.996, 10.383], [0.0, 9.967, 8.963], [2.773, 1.021, 9.237], [4.742, 4.44, 10.251], [9.434, 7.164, 3.954], [4.601, 2.13, 6.496], [1.062, 7.836, 1.522], [6.149, 6.021, 6.671], [6.255, 9.756, 8.488], [7.189, 3.491, 2.981]], "Ti": [[8.701, 9.679, 11.105], [3.136, 2.159, 3.613], [1.158, 4.022, 6.232], [7.0, 11.093, 2.019], [7.239, 6.574, 9.777], [0.034, 1.638, 3.956], [9.415, 4.315, 0.259], [0.214, 9.84, 3.636], [10.86, 2.199, 9.974], [9.219, 8.277, 7.518], [0.14, 0.019, 0.739], [2.257, 10.925, 5.946], [10.545, 0.914, 6.866], [3.775, 5.204, 5.155]]}}, "run_times": ["melt and quench on the learned potential PET-MAD-S 1.6, 6 runs (99 to 102 atoms): 5,686 to 9,492 s each on 4 vCPUs (AMD EPYC, Intel Xeon).", "r²SCAN+rVV10 relaxation in VASP, 6 runs (99 to 102 atoms): 462 to 3,851 s each on 16 vCPUs (AMD EPYC, Intel Xeon).", "r²SCAN response to a field in VASP, 4 runs (99 to 102 atoms): 1,047 to 1,799 s each on 16 vCPUs (Intel Xeon).", "r²SCAN+rVV10 force constants in VASP, 4 runs (99 to 102 atoms): 490 to 697 s each on 16 vCPUs (Intel Xeon).", "r²SCAN+rVV10 elastic constants in VASP, 6 runs (99 to 102 atoms): 785 to 1,733 s each on 16 vCPUs (Intel Xeon).", "HSE06 levels in VASP, 4 runs (99 to 102 atoms): 238 to 329 s each on 16 vCPUs (AMD EPYC, Intel Xeon).", "r²SCAN optical spectrum in VASP, 4 runs (99 to 102 atoms): 527 to 937 s each on 16 vCPUs (AMD EPYC, Intel Xeon)."]}